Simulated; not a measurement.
{"formula": "CrPTe", "space_group": "P2_13", "property": "electric field gradients and quadrupole couplings", "method": {"name": "r²SCAN", "program": "dft", "known_error": "In our tests on 74 crystals, none a known magnet or with a U, 83 quadrupole couplings lay typically 10% from the measured ones, but small ones can be far off, and in four salts with nearly degenerate d orbitals Fe's Mössbauer splittings were mostly 1.6 to 3 times too large."}, "notes": ["The gradients are for atoms at rest. Vzz is the tensor's principal value of largest size. A coupling is the size of eQVzz/h, for the isotope's tabulated quadrupole moment Q (Stone, IAEA, INDC(NDS)-0833, 2021).", "Spin–orbit coupling is left out, which can move the gradients at and beside Te. In our tests it moved some heavy elements' by next to nothing, and Bi's in Bi₂Se₃ by over half.", "The gradients are those of the magnetic state, whose order, uneven filling of the orbitals or slight distortion can give a site a gradient or an asymmetry that the structure's symmetry forbids. Where it makes a site's atoms differ, the largest is given. An NQR line leaves out the hyperfine field of that order, which would split it.", "The remaining notes are on the crystal's structure and ground state.", "r²SCAN can choose the wrong magnetic order, or give one to a crystal that really has none."], "caution": "The crystal's structure or ground state is in some doubt; see the notes after the results.", "values": {"sites": {"Cr": {"Vzz_1e21_V_per_m2": 0.074, "asymmetry": 0.0, "Vzz_axis": "along ⟨111⟩", "isotope": "53Cr", "quadrupole_coupling_size_MHz": 0.268, "highest_NQR_line_MHz": 0.134}, "P": {"Vzz_1e21_V_per_m2": 11.3, "asymmetry": 0.0}, "Te": {"Vzz_1e21_V_per_m2": 41.0, "asymmetry": 0.0}}}, "structure": {"cell": {"a": 6.247}, "sites": [["Cr", "4a", 0.024, 0.024, 0.024], ["P", "4a", 0.6148, 0.6148, 0.6148], ["Te", "4a", 0.3833, 0.3833, 0.3833]], "relaxed_in": "r²SCAN", "starting_structure": "a guess, made by putting other elements into a known structure and scaling its cell"}, "ground_state": {"method": "r²SCAN", "program": "dft", "energy_above_hull_meV_per_atom": 61, "magnetic_order": "ferromagnetic"}, "notes_on_the_results": {"notes": ["Among the atoms of Cr, Vzz lies along 4 different directions.", "By Löwdin's projections, Cr's d orbitals hold 4.84 electrons, and dxy + dx²−y² − (dxz + dyz)/2 − dz² is −0.03, with z along the axis of Vzz. These counts move charge from anions to cations, so they compare only between sites with like neighbours, and to about 0.03 electron. A positive imbalance makes Vzz more positive, but uneven p orbitals, which aren't counted, often outweigh it.", "The remaining notes are on the crystal's structure and ground state.", "Without a U, the gap in r²SCAN of a compound with moments on an open d shell can be several times too narrow."]}, "run_times": {"this_property": ["r²SCAN single point with electric field gradients (12 atoms, 250 k-points, spin-polarised): 61 s on 4 vCPUs (AMD EPYC).", "r²SCAN single point (12 atoms, 250 k-points, spin-polarised): 70 s on 4 vCPUs (AMD EPYC).", "Together these used 8.7 vCPU-minutes."]}}